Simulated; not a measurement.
{"formula": "La2Pt3Zn5", "space_group": "Ibam", "property": "relaxed structure and formation energy", "method": {"name": "r²SCAN", "program": "our DFT code", "known_error": "On alloys and other crystals with few anions or none in our tests, it missed measured formation enthalpies by 0.05 eV per atom and volumes by 1.5% on average. Its competing phases and elements may have used any of our builds. Put on one zero, their energies agreed within 0.13 meV per atom in nine of ten, but about one magnetic run in fifty ended in another state."}, "notes": ["The values with spin–orbit coupling rest on a further run, with no atom moved. All the others leave it out. In our tests on six compounds, our DFT code and VASP differed by 0.01 eV per atom on average in the coupling's effect on the formation energy.", "The hull is built from a list of measured and predicted phases of these elements, in the same method. Most of those were relaxed by a learned potential and then loosely by DFT, which in a few left the potential's cell as it was.", "In our tests the cohesive energies of 22 transition metals missed by 0.4 eV per atom on average, and a compound carries its elements' errors in proportion.", "The states at the Fermi level are averaged over about 0.1 eV.", "A label such as Pt1 counts that element's sites, in the structure's order.", "The formation energy is relative to double hcp La, fcc Pt and hcp Zn.", "Our list of phases has no other structure of this formula, so none was compared."], "structure": {"cell": {"a": 10.877, "b": 12.308, "c": 5.728}, "sites": [["La", "8j", 0.2273, 0.3679, 0], ["Pt", "4a", 0, 0, 0.25], ["Pt", "8j", 0.1184, 0.6411, 0], ["Zn", "4b", 0.5, 0, 0.25], ["Zn", "8g", 0, 0.2161, 0.25], ["Zn", "8j", 0.1527, 0.1035, 0]], "relaxed_in": "r²SCAN", "before_relaxation": {"source": "a calculated one from the Alexandria database", "space_group": "Ibam", "cell": {"a": 10.695, "b": 12.803, "c": 5.725}, "sites": [["La", "8j", 0.2194, 0.3606, 0], ["Pt", "4a", 0, 0, 0.25], ["Pt", "8j", 0.108, 0.6487, 0], ["Zn", "4b", 0.5, 0, 0.25], ["Zn", "8g", 0, 0.2053, 0.25], ["Zn", "8j", 0.1647, 0.0923, 0]]}}, "values": {"formation_energy_eV_per_atom": -0.773, "energy_above_hull_meV_per_atom": 36, "cohesive_energy_eV_per_atom": 4.0, "band_gap_eV": 0.0, "states_at_fermi_level_per_eV_per_atom": 0.43, "unenhanced_sommerfeld_coefficient_mJ_per_K2_per_mol_of_atoms": 1.01, "density_g_per_cm3": 10.31, "volume_Å3_per_atom": 19.17, "magnetic_order": "none", "formation_energy_with_spin_orbit_eV_per_atom": -0.759, "band_gap_with_spin_orbit_eV": 0.0, "states_at_fermi_level_with_spin_orbit_per_eV_per_atom": 0.44, "dimensions_of_bonding": 3, "is_polar": false, "nearest_neighbours_Å": {"Pt–Zn": 2.53, "Zn–Zn": 2.59, "La–Pt": 3.1}, "neighbours": {"La": "4 Pt (2 at 3.10, 1 at 3.26 and 1 at 3.57 Å) and 10 Zn at 3.17 to 3.45 Å", "Pt1": "6 Zn (4 at 2.54 and 2 at 2.66 Å) and 2 Pt at 2.86 Å", "Pt2": "5 Zn (1 at 2.53, 2 at 2.59 and 2 at 2.61 Å) and 4 La (2 at 3.10, 1 at 3.26 and 1 at 3.57 Å)", "Zn1": "4 Pt at 2.59 Å, 2 Zn at 2.86 Å and 4 La at 3.29 Å", "Zn2": "4 Zn (2 at 2.59 and 2 at 2.86 Å), 3 Pt (2 at 2.61 and 1 at 2.66 Å) and 4 La (2 at 3.41 and 2 at 3.45 Å)", "Zn3": "3 Pt (1 at 2.53 and 2 at 2.54 Å), 2 Zn at 2.59 Å and 4 La (2 at 3.17, 1 at 3.18 and 1 at 3.35 Å)"}, "lowest_mixture_of_other_formulas": [{"formula": "LaPt2Zn4", "space_group": "P4_2/mnm", "share_of_atoms": 0.7, "formation_energy_eV_per_atom": -0.74, "structure_is_from": "Alexandria"}, {"formula": "LaPtZn", "space_group": "Pnma", "share_of_atoms": 0.3, "formation_energy_eV_per_atom": -0.972, "structure_is_by_analogy": true}], "energy_above_that_mixture_meV_per_atom": 36}, "notes_on_the_results": {"notes": ["DFT reaches this structure both by itself and after a learned potential has taken the relaxation's first steps. No distortion of lower symmetry was looked for, except any that an order of spins or orbitals brings, so the crystal may be unstable against one.", "No lower state came from starting with parallel or opposed spins."]}, "run_times": {"relaxation_and_ground_state": ["The learned potential PET-MAD, first guess at the structure, which DFT may not use (20 atoms): 12 s on 4 vCPUs (AMD EPYC).", "Our DFT code, r²SCAN single point, 3 runs (20 atoms): from 14 s (96 k-points, light settings) to 54 s (32 k-points, spin-polarised) on 4 vCPUs, summing to 90 s.", "Our DFT code, r²SCAN single point, 9 runs: from 13 s (20 atoms, 96 k-points, spin-polarised, light settings) to 65 s (40 atoms, 48 k-points, spin-polarised, light settings) on 16 vCPUs (Intel Xeon), summing to 5.0 min.", "Our DFT code, r²SCAN relaxation, 3 runs (20 atoms): from 9 s (45 k-points, 6 steps) to 69 s (288 k-points, 5 steps) on 16 vCPUs, summing to 2.0 min.", "Our DFT code, r²SCAN single point with band energies (20 atoms, 144 k-points, bands at 122 k-points): 52 s on 16 vCPUs (Intel Xeon).", "Our DFT code, r²SCAN single point with density of states (20 atoms, 45 k-points, 360-point k-mesh for the density of states): 29 s on 16 vCPUs (Intel Xeon).", "Our DFT code, r²SCAN+SOC single point with density of states (20 atoms, 45 k-points, 360-point k-mesh for the density of states): 53 s on 16 vCPUs (Intel Xeon).", "Together these used 2.6 vCPU-hours."]}}